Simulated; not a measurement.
{"formula": "Ca6AlN5", "space_group": "P6_3/mcm", "property": "electronic permittivity and Born charges", "method": {"name": "HSE06 perturbation theory, with the ions held, on the structure from r²SCAN", "program": "dft", "known_error": "In our tests of HSE06 on 19 crystals without moments, the electronic permittivity was typically 2% from the measured one, and at worst 35% too low."}, "notes": ["The indices and the reflectance, at normal incidence, hold well below the gap and above the vibrations, and the polarisability is by Clausius and Mossotti's relation. A single permittivity is a mean over directions, and the single index and the reflectance follow from the mean electronic permittivity. The principal indices are listed lowest first, and the birefringence is their spread.", "Tensors have x along a and y in the plane of a and b, and a Born tensor is that of the atom at its site's listed position, with a row for each direction of the field. An element's sites are numbered in the structure's order.", "The structure's stability wasn't tested in HSE06."], "caution": "Some of these results are doubtful; see the notes after them.", "structure": {"cell": {"a": 6.282, "c": 12.116}, "sites": [["Ca", "12k", 0.4132, 0, 0.1232], ["Al", "2a", 0, 0, 0.25], ["N", "4d", "1/3", "2/3", 0], ["N", "6g", 0.7118, 0, 0.25]], "relaxed_in": "r²SCAN", "starting_structure": "a guess, made by putting other elements into another crystal's structure, and relaxing or resizing it with learned potentials"}, "values": {"electronic_permittivity": 4.64, "refractive_index": 2.15, "principal_refractive_indices": [2.117, 2.173, 2.173], "birefringence": 0.056, "reflectance_below_the_gap": 0.134, "electronic_polarisability_Å3_per_formula_unit": 27.1, "electronic_permittivity_tensor": [[4.72, 0, 0], [0, 4.72, 0], [0, 0, 4.48]], "born_charges_e": [{"site": "Ca", "mean": 2.01, "tensor": [[1.68, 0, -0.12], [0, 2.2, 0], [-0.22, 0, 2.15]]}, {"site": "Al", "mean": 1.52, "tensor": [[2.37, 0, 0], [0, 2.37, 0], [0, 0, -0.18]]}, {"site": "N1", "mean": -2.88, "tensor": [[-2.77, 0, 0], [0, -2.77, 0], [0, 0, -3.11]]}, {"site": "N2", "mean": -2.61, "tensor": [[-3.09, 0, 0], [0, -2.57, 0], [0, 0, -2.16]]}]}, "ground_state": {"method": "r²SCAN", "program": "dft", "energy_above_hull_meV_per_atom": 8, "magnetic_order": "none"}, "notes_on_the_results": {"notes": ["Where the gap without exact exchange is narrow or closed, as it is here, HSE06's electronic permittivity can be far off.", "The remaining notes are on the crystal's structure and ground state.", "At its size, the gap in r²SCAN is typically 20 to 40% too narrow, by our tests, and can be under half the real one."]}, "run_times": {"this_property": ["HSE06 single point (24 atoms, 32 k-points): 23 s on 16 vCPUs (AMD EPYC).", "HSE06 DFPT permittivity and Born charges with their ground state (24 atoms, 32 k-points, further k-points of its own for the field's response): 88 s on 32 vCPUs (AMD EPYC).", "Together these used 53 vCPU-minutes."]}}